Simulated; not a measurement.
{"formula": "Y8Ni2S", "space_group": "C2/m", "property": "Bader charges", "method": {"name": "r²SCAN, with Bader's analysis of the density", "program": "our DFT code", "known_error": "In our tests on over 100 crystals, our DFT code's and VASP's mean charges of an element differed by 0.01 e in the median, and by about 0.3 e at most, in perchlorates, where our DFT code's match a calculation with all the electrons."}, "notes": ["Sites are numbered by element in the order of the structure's list, and are given only where an element's atoms differ by 0.05 e or more.", "A Bader charge is not an oxidation state: in a salt it's usually smaller, and in an alloy it also counts how the atoms share the space.", "Our own script averages the atoms' charges, and gives any maximum of the density on a bond between two like atoms of a non-metal or metalloid to those atoms.", "Electrons between the atoms, as in an electride, count as an atom's unless the density has a maximum there.", "The remaining notes are on the crystal's structure and ground state.", "r²SCAN can give a metal moments that are too large, or that the real one lacks, and can choose the wrong order."], "caution": "The crystal's structure or ground state is in some doubt; see the notes after the results.", "structure": {"cell": {"a": 18.087, "b": 3.693, "c": 8.94, "beta": 95.87}, "sites": [["Y", "4i", 0.0971, 0, 0.5594], ["Y", "4i", 0.1543, 0, 0.9725], ["Y", "4i", 0.2812, 0, 0.6792], ["Y", "4i", 0.4838, 0, 0.7795], ["Ni", "4i", 0.3264, 0, 0.2488], ["S", "2a", 0, 0, 0]], "relaxed_in": "r²SCAN", "starting_structure": "a calculated one from the Alexandria database"}, "values": {"mean_charges_e": {"Y": 0.86, "Ni": -2.57, "S": -1.77}, "charges_of_unlike_sites_e": {"Y1": 0.54, "Y2": 1.27, "Y3": 0.78, "Y4": 0.88}, "mean_basin_volumes_Å3": {"Y": 25.3, "Ni": 33.8, "S": 27.0}}, "ground_state": {"method": "r²SCAN", "program": "our DFT code", "energy_above_hull_meV_per_atom": 38, "magnetic_order": "antiferromagnetic", "kind_of_order_is_decided_in_this_method": false}, "notes_on_the_results": {"notes": ["The remaining notes are on the crystal's structure and ground state.", "The magnetic order is undecided, since the lowest states are too close to rank with confidence.", "Against the structure on which the magnetic orders were first compared, the lowest one's relaxation shifts atoms by up to 0.06 Å."]}, "run_times": {"this_property": ["Our DFT code, r²SCAN single point with Bader charges (11 atoms, 320 k-points, spin-polarised): 3.8 min on 16 vCPUs (AMD EPYC)."]}}